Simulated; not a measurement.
{"formula": "CaRhIn4", "space_group": "Pmma", "property": "surface energy and work function", "of": {"face": "(1 0 0)", "terminations": ["In, with In at 0.57 Å and CaRhIn at 2.17 Å beneath it as cut", "In, with CaRhIn at 1.60 Å beneath it as cut"]}, "method": {"name": "r²SCAN on a slab", "program": "dft", "known_error": "In our r²SCAN tests, work functions were 0.2 eV too low on average and up to 0.7 (37 faces of 16 crystals), and five elements' mean surface energies within 21% of measurement; compounds' are untested."}, "notes": ["The surface stress is rough: in our test on one face of a metal, it went from 0.8 to 1.9 N/m with the mesh and the thickness.", "The cut breaks 22.0 In–In (3.01 to 3.31 Å), 15.7 Ca–In (3.53 to 3.69 Å) and 3.1 Rh–In (2.60 Å) bonds per nm², for the two new faces together.", "The slab's two sides differ, so its energy and stress are their means, and any pair of numbers is in the order of the terminations.", "The slab is bare and stoichiometric. A learned potential (PET-OMat) chose its cut and starting positions, from which r²SCAN relaxed it, with its middle held. A reconstruction may have been missed, and no other thickness was tried."], "structure": {"cell": {"a": 8.681, "b": 4.263, "c": 7.468}, "sites": [["Ca", "2e", 0.25, 0, 0.3992], ["Rh", "2e", 0.25, 0, 0.8073], ["In", "2a", 0, 0, 0], ["In", "2f", 0.25, 0.5, 0.0655], ["In", "4j", 0.0654, 0.5, 0.6863]], "relaxed_in": "r²SCAN", "starting_structure": "a calculated one from the Materials Project", "slab": {"atoms": 24, "thickness_A": 17.4, "surface_cell": {"a": 4.26, "b": 7.47, "gamma": 90.0}}}, "values": {"mean_surface_energy_J_per_m2": 1.03, "work_function_eV": [4.34, 3.98], "mean_tensile_surface_stress_averaged_over_directions_N_per_m": 0.4, "outer_atoms_move_out_from_slab_middle_A": [{"In": 0.22}, {"In": -0.24}]}, "ground_state": {"method": "r²SCAN", "program": "dft", "energy_above_hull_meV_per_atom": 0, "magnetic_order": "none"}, "notes_on_the_results": {"notes": ["Another cut of this face gives 1.02 J/m²."]}, "run_times": {"this_property": ["The learned potential PET-OMat, first guess at the structure, which DFT may not use (12 atoms): 9 s on 4 vCPUs (AMD EPYC).", "The learned potential PET-OMat, screening and relaxations of candidate slabs, 4 runs (at most 112 atoms): from 49 s (1 face) to 3.0 min (13 faces) on 16 vCPUs, summing to 5.7 min.", "r²SCAN relaxation in a fixed cell, 5 runs (cell with vacuum): from 34 s (24 atoms, 45 k-points, 5 steps) to 2.0 min (48 atoms, 20 k-points, 6 steps) on 16 vCPUs (AMD EPYC), summing to 7.3 min.", "r²SCAN single point, 10 runs: from 18 s (12 atoms, 819 k-points) to 1.8 min (48 atoms, 52 k-points, cell with vacuum) on 16 vCPUs (AMD EPYC), summing to 9.5 min.", "Together these used 6.0 vCPU-hours.", "These runs were for 5 cuts of its faces together."]}}